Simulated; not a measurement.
{"formula": "Cu3AsO4", "space_group": "I-42m", "property": "Seebeck coefficient against doping and temperature", "of": {"carriers": "electrons"}, "method": {"name": "Boltzmann equation at a constant relaxation time, on r²SCAN's bands with spin–orbit coupling", "program": "The DFT code and BoltzTraP2 26.3.1", "known_error": "In our tests on six undoped semimetals at 300 K, it had the wrong sign in four, and missed the measured coefficients by 9 to 177 μV/K. In later tests with the DFT code on ScAs and WSi₂, whose bands overlap by over 1 eV, it had the right signs, and missed their small coefficients by up to 7 μV/K. Our only test on a doped crystal whose bands overlap by over 0.1 eV in r²SCAN was Cu₃SbSe₄, which is really a semiconductor, and there it missed measured coefficients by up to 340 μV/K."}, "notes": ["BoltzTraP2 interpolated the bands from 248 k-points that symmetry leaves distinct, and misses further points near the edges by about 1 meV.", "Each mass is that of one parabolic band with as many electrons and the same conductivity or Seebeck coefficient. Those are of the electrons alone, and count the undoped crystal's own among them.", "The values without an axis are for grains of all orientations side by side.", "While one sign of carrier conducts, the coefficient depends on how the relaxation time changes with energy, and not on its length. The second set of values has scattering in proportion to the density of states, which in doped crystals missed measurements by more, nearly always falling short, and sometimes had the wrong sign. Among undoped semimetals it had the measured sign in CoSi, NbP, NbAs, TaAs and ScAs, but on r²SCAN's bands not in Fe₂VAl.", "Doping only moves the Fermi level in the static crystal's bands, which is crude at 10²¹ per cm³. Phonon drag and polarons are left out, and whether the crystal can be so doped or so heated isn't calculated.", "The remaining notes are on the crystal's structure and ground state.", "r²SCAN binds monovalent Cu in oxides too weakly against divalent Cu and the metal, by about 0.1 eV for each Cu atom in our test against measurement. So it makes Cu₂O unstable against CuO and Cu, though the real one is stable.", "r²SCAN puts Cu's and Ag's filled d levels too high, so such a compound's gap is typically 0.8 to 1.5 eV too narrow, and can close."], "caution": "Some of these results are doubtful; see the notes after them.", "structure": {"cell": {"a": 4.576, "c": 9.147}, "sites": [["Cu", "2a", 0, 0, 0], ["Cu", "4d", 0, 0.5, 0.25], ["As", "2b", 0, 0, 0.5], ["O", "8i", 0.2169, 0.2169, 0.3911]], "relaxed_in": "r²SCAN", "starting_structure": "a calculated one from the Open Quantum Materials Database"}, "values": {"net_doping_per_cm3": [1e+18, 1e+19, 1e+20, 1e+21], "seebeck_coefficient_microvolt_per_K": {"300 K": [-17, -17, -20, -36], "600 K": [-49, -49, -51, -54], "900 K": [-66, -66, -66, -63]}, "seebeck_coefficient_with_scattering_by_density_of_states_microvolt_per_K": {"300 K": [-135, -134, -128, -43], "600 K": [-108, -107, -104, -64], "900 K": [-97, -97, -94, -70]}, "seebeck_coefficient_by_axis_microvolt_per_K": {"a": {"300 K": [-8, -8, -12, -36], "600 K": [-42, -42, -44, -52], "900 K": [-60, -60, -61, -61]}, "c": {"300 K": [-39, -39, -40, -38], "600 K": [-66, -66, -66, -59], "900 K": [-77, -77, -77, -68]}}, "conductivity_over_relaxation_time_1e18_per_ohm_m_s": {"300 K": [18, 18, 18, 31], "600 K": [27, 27, 27, 38], "900 K": [37, 37, 37, 47]}, "conductivity_over_relaxation_time_by_axis_1e18_per_ohm_m_s": {"a": {"300 K": [19, 19, 19, 32], "600 K": [28, 28, 28, 39], "900 K": [38, 38, 38, 48]}, "c": {"300 K": [16, 16, 16, 29], "600 K": [24, 24, 25, 36], "900 K": [34, 34, 35, 45]}}, "undoped_seebeck_coefficient_microvolt_per_K": {"300 K": -17, "600 K": -49, "900 K": -66}, "undoped_seebeck_coefficient_with_scattering_by_density_of_states_microvolt_per_K": {"300 K": -135, "600 K": -108, "900 K": -97}, "undoped_seebeck_coefficient_by_axis_microvolt_per_K": {"a": {"300 K": -8, "600 K": -42, "900 K": -60}, "c": {"300 K": -39, "600 K": -66, "900 K": -77}}, "undoped_conductivity_over_relaxation_time_1e18_per_ohm_m_s": {"300 K": 18, "600 K": 27, "900 K": 37}, "undoped_conductivity_over_relaxation_time_by_axis_1e18_per_ohm_m_s": {"a": {"300 K": 19, "600 K": 28, "900 K": 38}, "c": {"300 K": 16, "600 K": 24, "900 K": 34}}, "undoped_carriers_of_each_sign_per_cm3": {"300 K": 5.8e+20, "600 K": 8.1e+20, "900 K": 1.1e+21}, "fermi_level_above_the_conduction_band_bottom_eV": {"300 K": [0.11, 0.11, 0.11, 0.21], "600 K": [0.16, 0.16, 0.17, 0.25], "900 K": [0.23, 0.23, 0.23, 0.31]}, "conductivity_mass_in_electron_masses": {"300 K": [1.1, 1.1, 1.1, 0.93], "600 K": [0.97, 0.97, 0.96, 0.89], "900 K": [0.89, 0.89, 0.89, 0.85]}, "seebeck_mass_in_electron_masses": {"300 K": [1.8, 1.8, 1.8, 1.3], "600 K": [1.4, 1.4, 1.4, 1.2], "900 K": [1.2, 1.2, 1.2, 1.0]}, "highest_power_factor_over_relaxation_time_1e10_W_per_m_K2_s": {"300 K": 4.2, "600 K": 11, "900 K": 19}, "doping_at_that_power_factor_per_cm3": {"300 K": 9e+20, "600 K": 1e+21, "900 K": 1e+21}, "seebeck_coefficient_at_that_power_factor_microvolt_per_K": {"300 K": -39, "600 K": -54, "900 K": -63}, "overlap_of_these_bands_eV": 0.12}, "ground_state": {"method": "r²SCAN", "program": "dft", "energy_above_hull_meV_per_atom": 157, "magnetic_order": "none"}, "notes_on_the_results": {"notes": ["The undoped crystal's own electrons and holes change the coefficient by 10 μV/K or more up to 10²⁰ per cm³ at 300 K, up to 10²¹ at 600 K and up to 10²¹ at 900 K, and the second set's often at heavier doping and lower temperature too. Those values hang on the overlap, and on giving electrons and holes the same relaxation time. r²SCAN can close a real gap. HSE06 gives these bands a gap of 0.39 eV.", "The bands have an overlap of 0.12 eV, against an overlap of 0.16 eV without spin–orbit coupling. A narrow gap or an overlap can change much with the method, and these results with it.", "Within 0.3 eV of their bottom, the conduction bands have minima at a point near k = (0, 0, 0.27) (2 valleys). Here k is in the reciprocal axes of the conventional cell. Valleys with a barrier of under 15 meV between them count as one.", "If the real crystal has a gap, even HSE06 may leave it too narrow or closed, since the structure was relaxed without one, which can move the bonds that set it.", "The undoped values hang on the overlap, and the coefficient above all on the assumption that electrons and holes have the same relaxation time.", "The highest power factor is sought among the dopings of 10¹⁷ to 10²¹ per cm³ that give the coefficient the carriers' own sign, and leave the Fermi level within 0.5 eV of the overlap. At 600 and 900 K it is still rising at one of those limits. At 300, 600 and 900 K its coefficient is under 100 μV/K in size, so the carriers' own conduction of heat would leave a poor thermoelectric."]}, "run_times": {"this_property": ["r²SCAN+SOC single point with band energies, 3 runs (8 atoms, 600 k-points): from 15 s (bands at 48 k-points) to 23 s (bands at 132 k-points) on 16 vCPUs (AMD EPYC), summing to 56 s.", "BoltzTraP2, band interpolation and Boltzmann transport (8 atoms, 26 bands, 248 irreducible k-points): 19 s on 4 vCPUs (Intel Xeon).", "BoltzTraP2, band interpolation and search for valleys (8 atoms, 26 bands, 248 irreducible k-points): 5 s on 4 vCPUs (Intel Xeon).", "Together these used 17 vCPU-minutes."]}}